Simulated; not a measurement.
{"formula": "In2Te3", "space_group": "Cc", "property": "spin–orbit splittings at the band edges", "method": {"name": "r²SCAN with spin–orbit coupling", "program": "dft", "known_error": "In our tests on 11 semiconductors with no atom heavier than tellurium, r²SCAN's split-off energies were typically 5% under the measured ones (in Carrier and Wei, arXiv:cond-mat/0403409), while its gaps are usually too narrow, and its spin splittings have had only one test against measurement (Sakano et al., arXiv:1205.3005)."}, "notes": ["The bands, and so the gap, were made self-consistent with spin–orbit coupling, with no atom moved.", "Coordinates of k are in the reciprocal axes of the conventional cell.", "The remaining notes are on the crystal's structure and ground state.", "Without spin–orbit coupling, a narrow gap in r²SCAN+rVV10 of a compound of Sb, Te, Hg or Tl can be too wide as well as too narrow.", "With spin–orbit coupling a gap in r²SCAN+rVV10 is usually too narrow, so it needn't be nearer the real one than the gap without."], "caution": "Some of these results are doubtful; see the notes after them.", "structure": {"cell": {"a": 13.137, "b": 7.614, "c": 8.373, "beta": 120.33}, "sites": [["In", "4a", 0, 0.0663, 0], ["In", "4a", 0.1612, 0.4068, 0.4978], ["Te", "4a", 0.0127, 0.4236, 0.1094], ["Te", "4a", 0.2194, 0.0806, 0.6531], ["Te", "4a", 0.3605, 0.3752, 0.1109]], "relaxed_in": "r²SCAN+rVV10", "starting_structure": "a calculated one from the Open Quantum Materials Database"}, "values": {"r²SCAN_gap_without_the_coupling_eV": 0.89, "r²SCAN_gap_with_the_coupling_eV": 0.75, "valence_top_at": "near k = (0.04, 0, 0)", "conduction_bottom_at": "Γ", "valence_spin_splitting_meV": 17, "valence_spin_splitting_coefficient_α_eV_Å": 0.4, "conduction_spin_splitting_meV": 0, "conduction_spin_splitting_coefficient_α_eV_Å": 0.1}, "measured": ["Measured on In2Te3 (F-43m): band gap 1.03 eV (polycrystal, spectroscopic ellipsometry).", "Measured on In2Te3 (α, F-43m): band gap 1.1 eV (298 K).", "Measured on In2Te3 (high-temperature, sphalerite, F-43m): band gap 1.04 eV (298 K)."], "ground_state": {"method": "r²SCAN+rVV10", "program": "dft", "energy_above_hull_meV_per_atom": 7, "magnetic_order": "none"}, "notes_on_the_results": {"notes": ["Without the coupling, the valence edge at Γ has three levels within 564 meV. With it, the second pair of levels there lies 306 meV lower than the first, and the third 787 meV lower. The closest fit to one threefold level has a split-off energy of 497 meV. That doesn't count as a value, since levels so far apart may be unrelated, and fit by chance.", "Without the coupling, the conduction edge isn't a threefold level that lies clear of the other bands, so it gets no split-off energy.", "Spins at the valence edge: the band's two branches lie 17 meV apart. The edge lies 0.023 Å⁻¹ from Γ, where time reversal makes them meet, and 4.8 meV higher than the band there. Near Γ they part by 2αk, with a linear coefficient α of 0.40 eV Å along [2 0 1], 0.28 along [0 1 0], and next to nothing at right angles to both. The spins circle round the point at right angles to k, in Rashba's pattern. Their component along any one axis makes up at most 64% of their squared length, with each direction of k weighted by its splitting squared. Rashba's pattern makes up 98% of the spins' squared length, with the same weights.", "Spins at the conduction edge: the band's two branches lie within 1 meV of each other. Near Γ they part by 2αk, with a linear coefficient α of 0.10 eV Å along [0 1 0], 0.05 roughly along [0 0 1], and next to nothing at right angles to both. The spins mix Rashba's pattern with Dresselhaus's. Their component along any one axis makes up at most 85% of their squared length, with each direction of k weighted by its splitting squared. But the spin–orbit field that splits the branches keeps less to one axis than the spins do, since they follow it more fully along some axes than along others. The field's share, which is the largest α² over the sum of α² along α's three principal axes, is 79%, and counts as the overall share. Rashba's pattern makes up 31% of the spins' squared length, with the same weights.", "The remaining notes are on the crystal's structure and ground state.", "The crystal lies 7 meV per atom above another structure of this formula, one from our own calculations in space group Cc too but with its atoms arranged differently."]}, "run_times": {"this_property": ["r²SCAN single point, 2 runs (10 atoms): 13 s (3×3×3 k-mesh) and 37 s (5×5×5 k-mesh) on 4 vCPUs (AMD EPYC).", "r²SCAN single point with band energies (10 atoms, 64 k-points, bands at 116 k-points): 25 s on 16 vCPUs (AMD EPYC).", "r²SCAN single point with band energies (10 atoms, 64 k-points, bands at 5 k-points): 23 s on 4 vCPUs (AMD EPYC).", "r²SCAN+SOC single point with band energies (10 atoms, 48 k-points, with a search for the band edges over many further k-points): 68 s on 16 vCPUs (AMD EPYC).", "Together these used 30 vCPU-minutes."]}}